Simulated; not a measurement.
{"formula": "Ba2NbVO6", "space_group": "I4/mmm", "property": "electric field gradients and quadrupole couplings", "method": {"name": "r²SCAN+U (U = 1 eV on V)", "program": "dft", "known_error": "In our tests on 74 crystals, none a known magnet or with a U, 83 quadrupole couplings lay typically 10% from the measured ones, but small ones can be far off, and in four salts with nearly degenerate d orbitals Fe's Mössbauer splittings were mostly 1.6 to 3 times too large."}, "notes": ["The gradients are for atoms at rest. Vzz is the tensor's principal value of largest size. A coupling is the size of eQVzz/h, for the isotope's tabulated quadrupole moment Q (Stone, IAEA, INDC(NDS)-0833, 2021). A site's number counts its element's sites in the structure's order.", "The gradients are those of the magnetic state, whose order, uneven filling of the orbitals or slight distortion can give a site a gradient or an asymmetry that the structure's symmetry forbids. Where it makes a site's atoms differ, the largest is given. An NQR line leaves out the hyperfine field of that order, which would split it.", "The remaining notes are on the crystal's structure and ground state.", "In our tests on oxides, the gap in r²SCAN with a U missed measured ones by 0.5 eV on average, and was about as often too wide as too narrow.", "r²SCAN+U can choose the wrong magnetic order, or give one to a crystal that really has none."], "caution": "Some of these results are doubtful; see the notes after them.", "values": {"sites": {"Ba": {"Vzz_1e21_V_per_m2": 1.11, "asymmetry": 0.0, "isotope": "137Ba", "quadrupole_coupling_size_MHz": 6.34, "highest_NQR_line_MHz": 3.17}, "Nb": {"Vzz_1e21_V_per_m2": -3.45, "asymmetry": 0.0, "Vzz_axis": "along c (towards a neighbouring O)", "isotope": "93Nb", "quadrupole_coupling_size_MHz": 26.7, "highest_NQR_line_MHz": 4.45}, "V": {"Vzz_1e21_V_per_m2": -7.46, "asymmetry": 0.0, "isotope": "51V", "quadrupole_coupling_size_MHz": 9.38, "highest_NQR_line_MHz": 2.01}, "O1": {"Vzz_1e21_V_per_m2": 2.49, "asymmetry": 0.0, "isotope": "17O", "quadrupole_coupling_size_MHz": 1.54, "highest_NQR_line_MHz": 0.463}, "O2": {"Vzz_1e21_V_per_m2": 2.56, "asymmetry": 0.8, "isotope": "17O", "quadrupole_coupling_size_MHz": 1.58, "highest_NQR_line_MHz": 0.433}}}, "structure": {"cell": {"a": 5.687, "c": 8.216}, "sites": [["Ba", "4d", 0, 0.5, 0.25], ["Nb", "2a", 0, 0, 0], ["V", "2b", 0, 0, 0.5], ["O", "4e", 0, 0, 0.2429], ["O", "8h", 0.2498, 0.2498, 0]], "relaxed_in": "r²SCAN+U (U = 1 eV on V)", "starting_structure": "a calculated one from the Materials Project"}, "ground_state": {"method": "r²SCAN+U", "program": "dft", "energy_above_hull_meV_per_atom": 0, "magnetic_order": "antiferromagnetic"}, "notes_on_the_results": {"notes": ["By Löwdin's projections, Nb's d orbitals hold 3.12 electrons, and dxy + dx²−y² − (dxz + dyz)/2 − dz² is −0.07, with z along the axis of Vzz. These counts move charge from anions to cations, so they compare only between sites with like neighbours, and to about 0.03 electron. A positive imbalance makes Vzz more positive, but uneven p orbitals, which aren't counted, often outweigh it.", "Where the asymmetry is near 1, Vzz's sign and axis say little.", "The remaining notes are on the crystal's structure and ground state.", "The lowest calculated mixture of competing phases rests on the fitted energy of V, with which that metal's compounds are usually off by 0.1 eV for each of its atoms, and seldom by over 0.3. Alloys and other metal-rich compounds of V are left out in r²SCAN+U, and one of them might lower the mixture.", "The electrons with a U may settle in several states, and this is the lowest that a search found in this cell."]}, "run_times": {"this_property": ["r²SCAN+U single point with electric field gradients (20 atoms, 192 k-points, spin-polarised): 55 s on 16 vCPUs (AMD EPYC).", "r²SCAN+U single point (20 atoms, 192 k-points, spin-polarised): 70 s on 16 vCPUs (AMD EPYC).", "Together these used 33 vCPU-minutes."]}}